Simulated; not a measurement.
{"formula": "TlPbI3", "space_group": "Cmcm", "property": "the gap in a hybrid made for molecules, with unscreened exchange at long range", "method": {"name": "a long-range corrected hybrid, starting from the crystal as relaxed in r²SCAN+rVV10", "program": "dft", "settings": {"hybrid": "CAM-B3LYP"}, "run_in": "CAM-B3LYP", "as_run": ["The DFT code calculated the crystal as relaxed in r²SCAN+rVV10, with no atom moved, in CAM-B3LYP, which has 19% exact exchange at short range and 65% at long range, with parameters fitted to molecules."], "in_general": "CAM-B3LYP (Yanai et al., 2004) and LC-ωPBE (Vydrov and Scuseria, 2006) lack a crystal's screening. Spin–orbit coupling and zero-point motion are left out. Allowing for those, in our tests CAM-B3LYP's gaps were 1 to 3 eV too wide in semiconductors and main-group oxides, and LC-ωPBE's 4 to 5, reaching 5 and 7 with partly filled d shells. CAM-B3LYP was within about 1 eV in alkali halides and alkaline-earth fluorides. The DFT code gives the levels and the moments. Our own scripts find the band edges, taking levels between the k-mesh's points from a like hybrid of shorter range.", "caveats": ["Spin–orbit coupling, which is left out, may narrow this gap. In our tests on 186 insulators with lead, pooled over methods from PBE and r²SCAN to hybrids and G₀W₀, it took 0.3 eV off the gap in the median, and up to 1.4."]}, "notes": ["The DFT code calculated the crystal as relaxed in r²SCAN+rVV10, with no atom moved, in CAM-B3LYP, which has 19% exact exchange at short range and 65% at long range, with parameters fitted to molecules."], "structure": {"cell": {"a": 4.617, "b": 14.915, "c": 11.796}, "sites": [["Tl", "4c", 0, 0.2473, 0.25], ["Pb", "4a", 0, 0, 0], ["I", "4c", 0, 0.919, 0.25], ["I", "8f", 0, 0.356, 0.5583]], "relaxed_in": "r²SCAN+rVV10", "starting_structure": "a measured one from the Crystallography Open Database"}, "values": {"band_gap_by_CAM-B3LYP_in_eV": 5.24}, "notes_on_the_results": {"notes": ["Band gap (CAM-B3LYP): 5.24 eV, indirect, from a point near k = (0.21, 0, 0) to the zone-boundary point k = (0, 1, 0). The least direct gap is 5.30 eV, at the zone-boundary point k = (0, 1, 0). Spin–orbit coupling, which is left out, may narrow this gap. In our tests on 186 insulators with lead, pooled over methods from PBE and r²SCAN to hybrids and G₀W₀, it took 0.3 eV off the gap in the median, and up to 1.4. r²SCAN+rVV10's own gap is 2.44 eV, and direct. Here k is in the reciprocal axes of the conventional cell."]}, "run_times": {"this_calculation": ["CAM-B3LYP single point (10 atoms, 24 k-points): 2.2 min on 16 vCPUs (AMD EPYC).", "The DFT code, double-range-separated hybrid single point with band energies (10 atoms, 24 k-points, bands at 5 k-points): 2.3 min on 16 vCPUs (AMD EPYC).", "Together these used 72 vCPU-minutes."]}}